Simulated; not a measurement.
{"formula": "Y2Be2GeO7", "space_group": "P-42_1m", "property": "surface energy and band edges", "of": {"face": "(1 0 0)", "termination": "O, with Y at 0.09 Å beneath it as cut"}, "method": {"name": "r²SCAN on a slab, with HSE06 for the band edges that are marked so", "program": "dft", "known_error": "In our tests on ten faces, ionisation energies were on average 0.4 eV off in HSE06 and 0.8 in r²SCAN, and up to 1.1 and 1.7 too low (MgO), and seven faces' affinities 0.3 and 0.4 eV off on average, and up to 0.9 and 1.2; the surface energy is untested."}, "notes": ["The band edges are the crystal's own, and leave out the face's states in the gap.", "The cut breaks 17.0 Y–O (2.34 to 2.58 Å) and 5.7 Be–O (1.69 Å) bonds per nm², for the two new faces together.", "The slab is bare and stoichiometric. A learned potential (PET-OMat) chose its cut and starting positions, from which r²SCAN relaxed it, with its middle held. A reconstruction may have been missed.", "The remaining notes are on the crystal's structure and ground state.", "The gap in r²SCAN is typically 20 to 30% too narrow, by our tests."], "caution": "Some of these results are doubtful; see the notes after them.", "structure": {"cell": {"a": 7.393, "c": 4.785}, "sites": [["Y", "4e", 0.1585, 0.6585, 0.4949], ["Be", "4e", 0.3648, 0.8648, 0.0479], ["Ge", "2a", 0, 0, 0], ["O", "2c", 0, 0.5, 0.8138], ["O", "4e", 0.3577, 0.8577, 0.7182], ["O", "8f", 0.0814, 0.1711, 0.7842]], "relaxed_in": "r²SCAN", "starting_structure": "a measured one from the Crystallography Open Database", "slab": {"atoms": 72, "thickness_A": 22.2, "surface_cell": {"a": 4.78, "b": 7.39, "gamma": 90.0}}}, "values": {"surface_energy_J_per_m2": 1.3, "ionisation_energy_eV": 6.49, "electron_affinity_eV": 1.1, "ionisation_energy_hse06_eV": 7.23, "electron_affinity_hse06_eV": 0.78, "gap_at_face_eV": 4.79, "filled_surface_states_above_valence_top_eV": 0.29, "empty_surface_states_below_conduction_bottom_eV": 0.31, "tensile_surface_stress_averaged_over_directions_N_per_m": -1.7, "outer_atoms_move_out_from_slab_middle_A": {"O": 0.12}}, "ground_state": {"method": "r²SCAN", "program": "dft", "energy_above_hull_meV_per_atom": 0, "magnetic_order": "none"}, "notes_on_the_results": {"notes": ["The lowest of the face's empty states lies only 1.41 eV under the vacuum level, and so may reach well outside the face."]}, "run_times": {"this_property": ["The learned potential PET-OMat, first guess at the structure, which DFT may not use (24 atoms): 7 s on 4 vCPUs (Intel Xeon).", "The learned potential PET-OMat, screening and relaxations of candidate slabs, 4 runs (at most 128 atoms): from 2.6 min (1 face) to 11 min (12 faces) on 16 vCPUs (AMD EPYC), summing to 22 min.", "r²SCAN relaxation in a fixed cell (48 atoms, 12 k-points, cell with vacuum, 5 steps): 62 s on 4 vCPUs (Intel Xeon 6975P-C).", "r²SCAN relaxation in a fixed cell (96 atoms, 6 k-points, cell with vacuum, 8 steps): 67 s on 16 vCPUs (AMD EPYC).", "r²SCAN single point, 4 runs: from 14 s (24 atoms, 60 k-points) to 88 s (96 atoms, 6 k-points, cell with vacuum) on 4 vCPUs, summing to 3.4 min.", "r²SCAN relaxation in a fixed cell, 8 runs (cell with vacuum): from 22 s (72 atoms, 6 k-points, 8 steps) to 2.2 min (144 atoms, 6 k-points, 7 steps) on 16 vCPUs, summing to 7.7 min.", "r²SCAN single point, 15 runs: from 11 s (72 atoms, 4 k-points, cell with vacuum) to 2.1 min (72 atoms, 72 k-points, cell with vacuum) on 16 vCPUs, summing to 11 min.", "r²SCAN single point, 3 runs: from 15 s (24 atoms, 50 k-points) to 27 s (48 atoms, 6 k-points, cell with vacuum) on 4 vCPUs (AMD EPYC), summing to 58 s.", "r²SCAN single point with band energies, 5 runs (cell with vacuum): from 50 s (72 atoms, 15 k-points, bands at 22 k-points) to 2.8 min (144 atoms, 6 k-points, bands at 14 k-points) on 16 vCPUs, summing to 8.8 min.", "r²SCAN single point with band energies, 2 runs (24 atoms, bands at 1 k-point): 10 s (36 k-points) and 10 s (45 k-points) on 4 vCPUs (AMD EPYC).", "HSE06 single point with band energies (24 atoms, 36 k-points, bands at 1 k-point): 20 s on 16 vCPUs (AMD EPYC).", "HSE06 single point, 5 runs (cell with vacuum): from 39 s (48 atoms, 6 k-points) to 82 s (72 atoms, 4 k-points) on 16 vCPUs, summing to 5.9 min.", "Together these used 15 vCPU-hours.", "These runs were for 6 cuts of its faces together."]}}